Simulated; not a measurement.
{"formula": "C14H22N8O12", "space_group": "P-1", "property": "relaxed structure and formation energy", "method": {"name": "r²SCAN+rVV10", "program": "dft", "known_error": "On molecular and organic crystals with hydrogen in our tests, none with a Hubbard U, it put 14 formation energies 0.1 eV per atom below their measured enthalpies, and made volumes 5% too small, on average. Its competing phases and elements may have used any of our builds. Put on one zero, their energies agreed within 0.13 meV per atom in nine of ten, but about one magnetic run in fifty ended in another state."}, "notes": ["The hull is built from a list of measured and predicted phases of these elements, in the same method. Most of those were relaxed by a learned potential and then loosely by DFT, which in a few left the potential's cell as it was.", "The formation energy leaves out zero-point energy, which matters with so much hydrogen, and in our tests those of compounds rich in N–H bonds lay 0.06 to 0.19 eV per atom below their measured enthalpies.", "The cohesive energy is relative to free atoms, and not to free molecules.", "An organic compound can lie far above the hull and still keep, since its bonds change only over high barriers.", "The groups are judged by their atoms' distances, and leave out bonds to metals.", "A label such as C1 counts that element's sites, in the structure's order.", "The formation energy is relative to graphite, H₂ molecules, O₂ molecules and N₂ molecules.", "Our list of phases has no other structure of this formula, so none was compared.", "In a crystal of molecules, the gap in r²SCAN+rVV10 was typically 35 to 45% narrower than by G₀W₀ in our tests."], "values": {"formation_energy_eV_per_atom": -0.261, "energy_above_hull_meV_per_atom": 452, "cohesive_energy_eV_per_atom": 4.4, "band_gap_eV": 3.0, "gap_is_direct": true, "least_direct_gap_eV": 3.0, "density_g_per_cm3": 1.73, "volume_Å3_per_atom": 8.5, "magnetic_order": "none", "covalent_groups_of_non_metals_per_formula_unit": {"C14H22N4": 1, "NO3": 4}, "dimensions_of_bonding": 0, "is_polar": false, "nearest_neighbours_Å": {"H–N": 1.03, "C–H": 1.08, "O–N": 1.24, "C–N": 1.34}, "neighbours": {"C1, C5 and C6": "1 H at 1.08 Å and 2 C at 1.38 to 1.39 Å (C–C–C 118 to 121°)", "C2": "1 N at 1.34 Å and 2 C at 1.39 and 1.49 Å", "C3 and C4": "2 H at 1.09 Å (108 to 109° apart), 1 N at 1.48 to 1.49 Å and 1 C at 1.49 to 1.51 Å (N–C–C 108 to 113°)", "C7": "1 H at 1.08 Å, 1 N at 1.34 Å and 1 C at 1.38 Å (N–C–C 120°)", "H1, H2, H3, H4, H5, H7, H10 and H11": "1 C at 1.08 to 1.09 Å", "H6 and H8": "1 N at 1.05 to 1.06 Å, facing 1 O at 1.66 to 1.72 Å (N–H···O 158 to 173°)", "H9": "1 N at 1.03 Å, facing 1 O at 1.94 Å (N–H···O 135°)", "O1, O2, O3, O4, O5 and O6": "1 N at 1.24 to 1.28 Å", "N1": "2 H at 1.03 and 1.05 Å (104° apart) and 2 C at 1.48 and 1.49 Å (C–N–C 114°)", "N2": "1 H at 1.06 Å and 2 C at 1.34 Å (C–N–C 123°)", "N3 and N4": "3 O at 1.24 to 1.28 Å"}, "lowest_mixture_of_other_formulas": [{"formula": "NH4HCO3", "space_group": "Pccn", "share_of_atoms": 0.625, "formation_energy_eV_per_atom": -0.965, "structure_is_from": "the Materials Project"}, {"formula": "C", "share_of_atoms": 0.174}, {"formula": "NH4CH2O2N", "space_group": "Ibam", "share_of_atoms": 0.147, "formation_energy_eV_per_atom": -0.731, "structure_is_from": "the Materials Project"}, {"formula": "N2", "space_group": "P4_2/mnm", "share_of_atoms": 0.054, "formation_energy_eV_per_atom": -0.047, "structure_is_from": "the Materials Project"}], "energy_above_that_mixture_meV_per_atom": 452}, "structure": {"cell": {"a": 6.713, "b": 7.292, "c": 10.837, "alpha": 96.95, "beta": 103.76, "gamma": 108.95}, "sites": [["C", "2i", 0.0275, 0.2104, 0.3407], ["C", "2i", 0.0315, 0.3648, 0.2772], ["C", "2i", 0.0381, 0.1085, 0.0324], ["C", "2i", 0.0968, 0.6547, 0.8599], ["C", "2i", 0.1464, 0.2543, 0.4715], ["C", "2i", 0.263, 0.4503, 0.5382], ["C", "2i", 0.2637, 0.5986, 0.4705], ["H", "2i", 0.0014, 0.5413, 0.9021], ["H", "2i", 0.0663, 0.9427, 0.7104], ["H", "2i", 0.1003, 0.2047, 0.9698], ["H", "2i", 0.1502, 0.1364, 0.5228], ["H", "2i", 0.1657, 0.1446, 0.1248], ["H", "2i", 0.1701, 0.6709, 0.295], ["H", "2i", 0.2507, 0.6326, 0.8613], ["H", "2i", 0.2506, 0.9673, 0.9101], ["H", "2i", 0.2596, 0.8523, 0.0313], ["H", "2i", 0.3533, 0.4878, 0.6406], ["H", "2i", 0.3506, 0.7553, 0.5124], ["O", "2i", 0.2281, 0.8681, 0.2286], ["O", "2i", 0.2349, 0.2923, 0.7979], ["O", "2i", 0.4144, 0.5299, 0.1316], ["O", "2i", 0.4532, 0.0618, 0.6297], ["O", "2i", 0.4603, 0.1829, 0.9173], ["O", "2i", 0.4974, 0.143, 0.2469], ["N", "2i", 0.1544, 0.851, 0.944], ["N", "2i", 0.1527, 0.5522, 0.3436], ["N", "2i", 0.427, 0.318, 0.8601], ["N", "2i", 0.4277, 0.985, 0.2829]], "relaxed_in": "r²SCAN+rVV10", "before_relaxation": {"source": "a measured one from the Crystallography Open Database", "space_group": "P-1", "cell": {"a": 6.939, "b": 7.407, "c": 11.129, "alpha": 96.15, "beta": 105.85, "gamma": 109.69}, "sites": [["C", "2i", 0.0244, 0.2087, 0.3388], ["C", "2i", 0.0319, 0.3582, 0.274], ["C", "2i", 0.0384, 0.1059, 0.0358], ["C", "2i", 0.0933, 0.6624, 0.8633], ["C", "2i", 0.1398, 0.2547, 0.4684], ["C", "2i", 0.2573, 0.4482, 0.5335], ["C", "2i", 0.2624, 0.5917, 0.465], ["H", "2i", 0.0079, 0.5605, 0.8969], ["H", "2i", 0.0573, 0.9216, 0.7041], ["H", "2i", 0.1042, 0.1949, 0.9874], ["H", "2i", 0.1381, 0.1543, 0.5122], ["H", "2i", 0.1462, 0.1284, 0.1184], ["H", "2i", 0.17, 0.6404, 0.2994], ["H", "2i", 0.2254, 0.6416, 0.8672], ["H", "2i", 0.229, 0.9549, 0.9207], ["H", "2i", 0.233, 0.858, 0.0202], ["H", "2i", 0.3308, 0.4799, 0.6211], ["H", "2i", 0.3414, 0.723, 0.5063], ["O", "2i", 0.2335, 0.8588, 0.2267], ["O", "2i", 0.2372, 0.2937, 0.8023], ["O", "2i", 0.4179, 0.5371, 0.1326], ["O", "2i", 0.4542, 0.0594, 0.6271], ["O", "2i", 0.4573, 0.1843, 0.9179], ["O", "2i", 0.4933, 0.1353, 0.2481], ["N", "2i", 0.1513, 0.8569, 0.9465], ["N", "2i", 0.1547, 0.5444, 0.3394], ["N", "2i", 0.4262, 0.317, 0.862], ["N", "2i", 0.4281, 0.9803, 0.2842]]}}, "measured": ["Measured at 295 K: a = 6.939 Å, b = 7.407 Å, c = 11.129 Å, α = 96.15°, β = 105.85° and γ = 109.69° (Liu et al., RSC Advances, 2014; COD 7217715). The relaxed volume is 5.8% smaller. In the measured cell, the relaxed fractional coordinates put every atom but H within 0.10 Å of its measured place, and every H within 0.24 Å. A measured place of H is often rough, above all where it was found with X-rays, which hardly see H and put it too near the atom that it is bonded to."], "notes_on_the_results": {"notes": ["DFT reaches this structure both by itself and after a learned potential has taken the relaxation's first steps. No distortion of lower symmetry was looked for, except any that an order of spins or orbitals brings, so the crystal may be unstable against one.", "Its volume ends 6% smaller than in the measured structure from which it began. The calculation leaves out thermal and zero-point expansion.", "The strongest bonds, judged by their lengths, form separate C₁₄H₂₂N₄ and NO₃ groups, and the shortest contact between those is H–O at 1.66 Å. Between atoms other than H it is O–N at 2.71 Å.", "No moments survive from a start with parallel spins.", "The band gap is direct, at the zone-boundary point k = (0.5, −0.5, 0). Here k is in the reciprocal axes of the conventional cell."]}, "run_times": {"relaxation_and_ground_state": ["The learned potential PET-MAD, first guess at the structure, which DFT may not use (56 atoms): 38 s on 4 vCPUs (AMD EPYC).", "r²SCAN+rVV10 single point, 2 runs (56 atoms, 18 k-points, spin-polarised): 10 to 13 s each on 16 vCPUs (AMD EPYC).", "r²SCAN+rVV10 relaxation, 4 runs (56 atoms): from 14 s (18 k-points, 6 steps) to 37 s (18 k-points, 14 steps) on 16 vCPUs (AMD EPYC), summing to 96 s.", "r²SCAN+rVV10 single point with band energies, 3 runs (56 atoms, 24 k-points): from 10 s (bands at 24 k-points) to 26 s (bands at 91 k-points) on 16 vCPUs (AMD EPYC), summing to 47 s.", "Together these used 47 vCPU-minutes."]}}